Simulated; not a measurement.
{"formula": "AlNbO4", "space_group": "C2/m", "property": "point defect", "of": {"defect": "interstitial Al"}, "method": {"name": "HSE06 supercell at one k-point, with the atoms held where r²SCAN left them after a search in PBEsol, and corrected for its size", "program": "VASP 6.6.1, with our DFT code for the band gap and the permittivities, and pydefect 0.10.1 for the correction", "known_error": "This sort of defect wasn't checked systematically, but donors' levels deeper than 0.1 eV were 0.3 eV from measured ones on average, and anion vacancies' 0.5 eV."}, "notes": ["Charges from +3 to −1 were calculated, in a supercell of 96 atoms whose images lie 9.9 Å apart. There, at one mean-value k-point, away from Γ, VASP relaxed six defect structures with PBEsol, and then, with r²SCAN, the best at each charge that the defect held. A relaxation stops, often at its first step in the second functional, once it is predicted to gain under 4 meV more in the first or 8 meV in the second, and that gain is counted. One that runs out of steps may have up to 50 meV left. The size correction (after Kumagai and Oba) uses a static permittivity of 9.6 to 15.5 by axis.", "Only its likeliest places were calculated, so a lower one may have been missed.", "The remaining notes are on the crystal's structure and ground state.", "In a wide-gap oxide of Ti, V, Nb, Ta, Mo or W, the gap in r²SCAN is typically 0 to 15% below the measured edge of absorption, by our tests."], "caution": "Some of these results are doubtful; see the notes after them.", "structure": {"cell": {"a": 12.135, "b": 3.766, "c": 6.482, "beta": 107.77}, "sites": [["Al", "4i", 0.2021, 0, 0.3235], ["Nb", "4i", 0.1047, 0, 0.7369], ["O", "4i", 0.0572, 0, 0.3624], ["O", "4i", 0.1409, 0, 0.0265], ["O", "4i", 0.2631, 0, 0.6418], ["O", "4i", 0.3575, 0, 0.2964]], "relaxed_in": "r²SCAN", "starting_structure": "a calculated one from the Materials Project"}, "values": {"stable_charges": null, "transition_levels": null}, "ground_state": {"method": "r²SCAN", "program": "our DFT code", "energy_above_hull_meV_per_atom": 0, "magnetic_order": "none"}, "notes_on_the_results": {"notes": ["VASP then ran HSE06 on five of the defect's structures and on the perfect cell, with the atoms held. Those are the states that were stable in r²SCAN or might become so, and the hybrid hasn't tested any other charge. The valence-band top is the perfect cell's highest level, moved by r²SCAN's step from its k-point to the true top, and the gap of 5.1 eV is HSE06's by our DFT code.", "Its levels in HSE06 aren't settled, since not every run finished soundly.", "Counting from the valence-band top, the study from r²SCAN's energies, in the same gap, has (+3/+2) at 3.52 eV; (+2/+1) at 3.65 eV; (+1/0) at 4.17 eV.", "These further numbers aren't settled. By HSE06's own states, at +3, +2, +1 and 0, (+3/+2) lies 1.55 eV below the conduction-band bottom, (+2/+1) lies 1.51 eV below the conduction-band bottom and (+1/0) lies 0.90 eV below the conduction-band bottom."]}, "run_times": {"this_property": ["Our DFT code, r²SCAN single point (12 atoms, 72 k-points): 6 s on 4 vCPUs (AMD EPYC).", "Our DFT code, HSE06 single point with band energies (12 atoms, 36 k-points, bands at 6 k-points): 28 s on 16 vCPUs (AMD EPYC).", "Our DFT code, r²SCAN single point with band energies (12 atoms, 128 k-points, bands at 4 k-points): 8 s on 4 vCPUs (AMD EPYC).", "Our DFT code, r²SCAN DFPT Γ-point phonons, permittivity and Born charges with their ground state (12 atoms, 72 k-points, further k-points of its own for the field's response): 14 s on 16 vCPUs (AMD EPYC).", "pydefect, finite-size charge corrections, 12 runs: 2 to 3 s each on 4 vCPUs (Intel Xeon), summing to 28 s.", "Its runs, timed or not, include those on the perfect crystal, and the semilocal search for the defect's structures."]}}